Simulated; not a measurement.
{"formula": "Li2CaSiSe4", "space_group": "I-42m", "property": "spin–orbit splittings at the band edges", "method": {"name": "r²SCAN with spin–orbit coupling", "program": "dft", "known_error": "In our tests on 11 semiconductors with no atom heavier than tellurium, r²SCAN's split-off energies were typically 5% under the measured ones (in Carrier and Wei, arXiv:cond-mat/0403409), while its gaps are usually too narrow, and its spin splittings have had only one test against measurement (Sakano et al., arXiv:1205.3005)."}, "notes": ["The bands, and so the gap, were made self-consistent with spin–orbit coupling, with no atom moved.", "Coordinates of k are in the reciprocal axes of the conventional cell.", "The remaining notes are on the crystal's structure and ground state.", "The gap in r²SCAN is typically 20 to 30% too narrow, by our tests."], "values": {"r²SCAN_gap_without_the_coupling_eV": 2.27, "r²SCAN_gap_with_the_coupling_eV": 2.25, "valence_top_at": "zone-boundary point k = (0, 0, 1)", "conduction_bottom_at": "zone-boundary point k = (0, 0, 1)", "valence_spin_splitting_meV": 0, "valence_spin_splitting_coefficient_α_eV_Å": 0.07, "conduction_spin_splitting_meV": 0, "conduction_spin_splitting_coefficient_α_eV_Å": "under 0.05"}, "structure": {"cell": {"a": 6.824, "c": 7.75}, "sites": [["Li", "4d", 0, 0.5, 0.25], ["Ca", "2a", 0, 0, 0], ["Si", "2b", 0, 0, 0.5], ["Se", "8i", 0.1938, 0.1938, 0.3333]], "relaxed_in": "r²SCAN", "starting_structure": "a calculated one, made by putting other elements into a structure from the Materials Project or the Crystallography Open Database and relaxing it with the learned potential PET-OMat"}, "ground_state": {"method": "r²SCAN", "program": "dft", "energy_above_hull_meV_per_atom": 17, "magnetic_order": "none"}, "notes_on_the_results": {"notes": ["Without the coupling, neither edge is a threefold level that lies clear of the other bands, so no split-off energy is given.", "Spins at the valence edge: the band's two branches lie within 1 meV of each other. Near the zone-boundary point k = (0, 0, 1) they part by 2αk, with a linear coefficient α of 0.07 eV Å across [0 0 1] and next to nothing along it. The spins turn the opposite way to k as k goes round the point, in Dresselhaus's pattern. Their component along any one axis makes up at most 50% of their squared length, with each direction of k weighted by its splitting squared. Rashba's pattern makes up 0% of the spins' squared length, with the same weights.", "Spins at the conduction edge: the band's two branches lie within 1 meV of each other. Near the zone-boundary point k = (0, 0, 1) they have no splitting that is linear in k, or one with a coefficient under 0.05 eV Å. The fit gives about 0.030, which is too small to be resolved here."]}, "run_times": {"this_property": ["r²SCAN+SOC single point with band energies (8 atoms, 75 k-points, with a search for the band edges over many further k-points): 25 s on 16 vCPUs (Intel Xeon)."]}}